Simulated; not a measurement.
{"formula": "AsS2", "space_group": "C2", "property": "phonon spectrum", "method": {"name": "harmonic phonons by finite displacements in r²SCAN+rVV10", "program": "The DFT code for the forces and phonopy 4.13 for the interpolation, with our own scripts for the force constants and sums", "known_error": "In our tests of r²SCAN on insulators without moments, the highest optical frequency at Γ, without any longitudinal shift, was typically 1.3% from the measured one (91 crystals) and the entropy at 298 K 1.2% (62), with nine in ten within about 6 and 4%, but one soft polar mode was 30% too low."}, "notes": ["The force constants are from frozen waves at 6 distinct wavevectors, on a superlattice that is at least 8 Å across.", "The LO–TO splitting is from Born charges and ε∞ found by perturbation theory with r²SCAN.", "The sums over the modes are given whether or not the crystal survives to each temperature, and leave out anharmonicity and thermal expansion.", "An instability between the calculated wavevectors could be missed, as could a weak one to a uniform strain.", "The Debye temperature is that of a Debye spectrum with the same mean frequency, and can lie far from the usual one, which rests on the sound waves.", "The dispersion's lines are in the reciprocal axes of the conventional cell, and run from Γ up to the wave that doubles the primitive cell. A point with * is interpolated, which is least sure for the lowest branches, and can make a real mode imaginary. At ζ = 0 the longitudinal modes have their shift for that direction. On a superlattice under 10 Å across, a low mode with * can be off by half or more, as one was in our test of HfVGe. Here the interpolation may well make the lowest modes too soft.", "Wavevectors q are in the reciprocal axes of the conventional cell.", "The remaining notes are on the crystal's structure and ground state.", "The gap in r²SCAN+rVV10 is typically 20 to 30% too narrow, by our tests."], "caution": "Some of these results are doubtful; see the notes after them.", "values": {"has_imaginary_modes": null, "highest_frequency_cm-1": 494, "optical_frequencies_at_gamma_cm-1": [35, 36, 66, 84, 95, 96, 98, 113, 123, 137, 141, 161, 164, 186, 189, 192, 193, 200, 201, 280, 285, 296, 300, 313, 317, 333, 337, 361, 367, 381, 391, 486, 493], "frequencies_at_zone_boundary_cm-1": {"q = (0, 0, 1/2)": [14, 14, 32, 33, 42, 44, 89, 92, 97, 99, 117, 118, 138, 140, 163, 163, 188, 189, 191, 192, 200, 201, 280, 285, 298, 299, 313, 317, 335, 336, 360, 367, 386, 392, 486, 493], "q = (1, 0, 0)": [30, 40, 47, 54, 57, 60, 90, 92, 112, 114, 115, 116, 141, 143, 157, 160, 163, 165, 193, 196, 199, 203, 284, 287, 308, 312, 313, 315, 339, 341, 359, 366, 389, 394, 485, 492], "q = (1, 0, 1/2)": [31, 38, 45, 47, 62, 66, 89, 92, 112, 112, 117, 117, 142, 142, 157, 159, 164, 164, 193, 196, 199, 203, 284, 287, 308, 313, 313, 316, 340, 343, 359, 365, 389, 395, 485, 492], "q = (1/2, 1/2, 0)": [52, 54, 63, 67, 73, 77, 86, 93, 103, 104, 127, 128, 131, 134, 143, 147, 165, 165, 192, 195, 207, 209, 282, 284, 296, 300, 317, 320, 333, 337, 372, 374, 378, 380, 486, 494], "q = (1/2, 1/2, 1/2)": [55, 58, 61, 65, 72, 77, 87, 92, 101, 106, 127, 129, 131, 134, 142, 148, 164, 166, 192, 195, 207, 209, 282, 284, 295, 300, 317, 320, 333, 337, 371, 375, 378, 380, 487, 494]}, "dispersion_cm-1": {"(ζ, 0, 0)": {"ζ = 0": [0, 0, 0, 35, 36, 66, 84, 95, 96, 98, 113, 123, 137, 141, 161, 164, 186, 190, 193, 195, 200, 201, 280, 285, 300, 301, 315, 331, 333, 337, 361, 367, 383, 391, 486, 493], "ζ = 1/2*": [22, 27, 41, 55, 62, 64, 75, 81, 101, 103, 118, 119, 141, 143, 158, 160, 179, 180, 194, 196, 198, 201, 282, 286, 304, 304, 317, 323, 337, 339, 360, 366, 386, 393, 485, 492], "ζ = 1": [30, 40, 47, 54, 57, 60, 90, 92, 112, 114, 115, 116, 141, 143, 157, 160, 163, 165, 193, 196, 199, 203, 284, 287, 308, 312, 313, 315, 339, 341, 359, 366, 389, 394, 485, 492]}, "(0, ζ, 0)": {"ζ = 0": [0, 0, 0, 35, 36, 66, 84, 95, 96, 98, 113, 123, 138, 141, 164, 175, 189, 191, 192, 199, 200, 201, 284, 295, 296, 300, 313, 317, 337, 345, 361, 367, 381, 391, 486, 493], "ζ = 1/2*": [48, 59, 63, 71, 75, 76, 80, 95, 97, 101, 129, 130, 133, 136, 147, 149, 159, 161, 194, 198, 206, 209, 283, 286, 294, 299, 316, 321, 333, 338, 371, 375, 378, 380, 487, 494], "ζ = 1": [30, 40, 47, 54, 57, 60, 90, 92, 112, 114, 115, 116, 141, 143, 157, 160, 163, 165, 193, 196, 199, 203, 284, 287, 308, 312, 313, 315, 339, 341, 359, 366, 389, 394, 485, 492]}, "(0, 0, ζ)": {"ζ = 0": [0, 0, 0, 35, 36, 66, 84, 95, 96, 98, 113, 123, 137, 141, 161, 164, 186, 189, 192, 193, 200, 201, 280, 285, 296, 300, 313, 318, 333, 337, 361, 367, 385, 392, 486, 493], "ζ = 1/4*": [9, 10, 23, 34, 35, 59, 87, 94, 96, 99, 114, 121, 138, 141, 162, 164, 187, 189, 192, 192, 200, 201, 281, 285, 296, 300, 313, 318, 334, 337, 360, 367, 385, 392, 486, 493], "ζ = 1/2": [14, 14, 32, 33, 42, 44, 89, 92, 97, 99, 117, 118, 138, 140, 163, 163, 188, 189, 191, 192, 200, 201, 280, 285, 298, 299, 313, 317, 335, 336, 360, 367, 386, 392, 486, 493]}}, "density_of_states": {"bin_width_cm-1": 25, "percent_of_modes": [1, 5, 9, 9, 7, 9, 8, 7, 5, 0, 0, 7, 9, 6, 5, 6, 0, 0, 0, 6]}, "mean_frequency_cm-1": 212, "mean_frequency_by_element_cm-1": {"As": 162, "S": 237}, "debye_temperature_of_the_mean_frequency_K": 407, "widest_gap_cm-1": 90, "branch_groups": [{"branches": 22, "range_cm-1": [0, 211], "kinetic_energy_percent": {"S": 58, "As": 42}}, {"branches": 8, "range_cm-1": [280, 345], "kinetic_energy_percent": {"S": 78, "As": 22}}, {"branches": 4, "range_cm-1": [359, 395], "kinetic_energy_percent": {"S": 75, "As": 25}}, {"branches": 2, "range_cm-1": [485, 494], "kinetic_energy_percent": {"S": 100}}], "zero_point_energy_meV_per_atom": 39.4, "vibrational_free_energy_meV_per_atom": {"50 K": 39, "100 K": 35, "200 K": 16, "298 K": -12, "600 K": -138, "1000 K": -365}, "vibrational_entropy_J_per_K_mol_atoms": {"50 K": 4.4, "100 K": 11.3, "200 K": 23.0, "298 K": 31.5, "600 K": 47.9, "1000 K": 60.4}, "isochoric_heat_capacity_J_per_K_mol_atoms": {"50 K": 6.9, "100 K": 13.4, "200 K": 20.0, "298 K": 22.4, "600 K": 24.2, "1000 K": 24.7}, "isochoric_specific_heat_at_298_K_J_per_g_K": 0.482, "mean_on_site_force_constant_N_per_m": {"As": 166, "S": 138}, "rms_displacement_along_one_axis_at_298_K_Å": null, "rms_displacement_along_one_axis_at_0_K_Å": null, "rms_displacement_by_axis_at_298_K_Å": null}, "structure": {"cell": {"a": 14.36, "b": 4.114, "c": 11.344, "beta": 122.79}, "sites": [["As", "4c", 0.1321, 0, 0.4415], ["As", "4c", 0.1837, 0.9013, 0.0598], ["S", "4c", 0.031, 0.2404, 0.9368], ["S", "4c", 0.0848, 0.3411, 0.5635], ["S", "4c", 0.1711, 0.7656, 0.8589], ["S", "4c", 0.207, 0.3655, 0.3583]], "relaxed_in": "r²SCAN+rVV10", "starting_structure": "a calculated one from the Open Quantum Materials Database"}, "ground_state": {"method": "r²SCAN+rVV10", "program": "dft", "energy_above_hull_meV_per_atom": 16, "magnetic_order": "none"}, "notes_on_the_results": {"notes": ["No mode is imaginary at the wavevectors that were calculated. Between them the interpolation dips to 7i cm⁻¹ in a few modes, which is probably its own error.", "The optical frequencies at Γ are without the shift of the longitudinal modes, which takes none above the highest.", "The zone's boundary is listed only where a wave doubles the cell. The softest mode there has 54% of its kinetic energy on As and 46% on S.", "The displacements are unsettled and may be far off, and the sums at 50 to 200 K are less sure than the rest, since they rest on the longest waves, which the interpolation makes too soft.", "A mode at Γ or on the zone's boundary is too soft, beside the calculation's noise, to be sure of its frequency or that it's real."]}, "run_times": {"this_property": ["r²SCAN+rVV10 single point, 163 runs: from 10 s (12 atoms, 128 k-points) to 67 s (24 atoms, 64 k-points) on 16 vCPUs, summing to 70 min.", "r²SCAN DFPT permittivity and Born charges with their ground state (12 atoms, 81 k-points, further k-points of its own for the field's response): 47 s on 16 vCPUs (AMD EPYC).", "phonopy, phonon spectrum and thermal properties from given force constants (12 atoms): 5 s on 4 vCPUs (AMD EPYC).", "phonopy, phonon density of states from given force constants (12 atoms): 3 s on 4 vCPUs (AMD EPYC).", "phonopy, phonon dispersion from given force constants (12 atoms): 2 s on 4 vCPUs (AMD EPYC).", "Together these used 19 vCPU-hours."]}}